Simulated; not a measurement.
{"formula": "Ag8SiS6", "space_group": "Pmn2_1", "property": "electric field gradients and quadrupole couplings", "method": {"name": "r²SCAN", "program": "dft", "known_error": "In our tests on 74 crystals, 83 quadrupole couplings of various elements lay typically 10% from the measured ones, and within 25% four times in five, though small ones can be far off."}, "notes": ["The gradients are for atoms at rest. Vzz is the tensor's principal value of largest size. A coupling is the size of eQVzz/h, for the isotope's tabulated quadrupole moment Q (Stone, IAEA, INDC(NDS)-0833, 2021). A site's number counts its element's sites in the structure's order.", "The remaining notes are on the crystal's structure and ground state.", "r²SCAN puts Cu's and Ag's filled d levels too high, so such a compound's gap is typically 0.6 to 1.1 eV too narrow, and can close."], "caution": "Some of these results are doubtful; see the notes after them.", "values": {"sites": {"Ag1": {"Vzz_1e21_V_per_m2": -3.89, "asymmetry": 0.01}, "Ag2": {"Vzz_1e21_V_per_m2": -11.6, "asymmetry": 0.67}, "Ag3": {"Vzz_1e21_V_per_m2": -10.5, "asymmetry": 0.95}, "Ag4": {"Vzz_1e21_V_per_m2": -7.14, "asymmetry": 0.74}, "Ag5": {"Vzz_1e21_V_per_m2": 10.6, "asymmetry": 0.23}, "Si": {"Vzz_1e21_V_per_m2": 0.67, "asymmetry": 0.28}, "S1": {"Vzz_1e21_V_per_m2": 1.26, "asymmetry": 0.01, "Vzz_axis": "at 49° to its shortest bond (to Ag)", "isotope": "33S", "quadrupole_coupling_size_MHz": 2.12, "highest_NQR_line_MHz": 1.06}, "S2": {"Vzz_1e21_V_per_m2": 7.87, "asymmetry": 0.52, "Vzz_axis": "towards a neighbouring Si", "isotope": "33S", "quadrupole_coupling_size_MHz": 13.2, "highest_NQR_line_MHz": 6.89}, "S3": {"Vzz_1e21_V_per_m2": 1.34, "asymmetry": 0.6, "Vzz_axis": "towards a neighbouring Ag", "isotope": "33S", "quadrupole_coupling_size_MHz": 2.25, "highest_NQR_line_MHz": 1.19}, "S4": {"Vzz_1e21_V_per_m2": 7.21, "asymmetry": 0.07, "Vzz_axis": "towards a neighbouring Si", "isotope": "33S", "quadrupole_coupling_size_MHz": 12.1, "highest_NQR_line_MHz": 6.05}, "S5": {"Vzz_1e21_V_per_m2": 8.38, "asymmetry": 0.19, "Vzz_axis": "towards a neighbouring Si", "isotope": "33S", "quadrupole_coupling_size_MHz": 14.1, "highest_NQR_line_MHz": 7.07}}}, "structure": {"cell": {"a": 7.632, "b": 7.439, "c": 10.487}, "sites": [["Ag", "2a", 0, 0.1264, 0], ["Ag", "2a", 0, 0.2131, 0.4437], ["Ag", "4b", 0.2005, 0.6426, 0.1191], ["Ag", "4b", 0.2031, 0.6056, 0.8286], ["Ag", "4b", 0.2042, 0.0297, 0.2314], ["Si", "2a", 0, 0.7466, 0.4835], ["S", "2a", 0, 0.3062, 0.2122], ["S", "2a", 0, 0.5151, 0.6065], ["S", "2a", 0, 0.7883, 0.9662], ["S", "2a", 0, 0.9752, 0.607], ["S", "4b", 0.2321, 0.7456, 0.369]], "relaxed_in": "r²SCAN", "starting_structure": "a calculated one from the Alexandria database"}, "ground_state": {"method": "r²SCAN", "program": "dft", "energy_above_hull_meV_per_atom": 0, "magnetic_order": "none"}, "notes_on_the_results": {"notes": ["By Löwdin's projections, S2's p orbital along the axis of Vzz holds 1.40 electrons, and the two across it 1.72 each on average; S4's p orbital along the axis of Vzz holds 1.40 electrons, and the two across it 1.70 each on average; S5's p orbital along the axis of Vzz holds 1.39 electrons, and the two across it 1.72 each on average. These counts move charge from anions to cations, so they compare only between sites with like neighbours, and to about 0.03 electron. In our tests such counts followed large changes of a gradient, but not always those of about 10%.", "Where the asymmetry is near 1, Vzz's sign and axis say little."]}, "run_times": {"this_property": ["r²SCAN single point with electric field gradients (30 atoms, 72 k-points): 27 s on 16 vCPUs (Intel Xeon).", "r²SCAN single point (30 atoms, 72 k-points): 50 s on 16 vCPUs (Intel Xeon).", "Together these used 21 vCPU-minutes."]}}